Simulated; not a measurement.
{"formula": "C14H10Li2O6", "space_group": "P2_1/c", "property": "lattice thermal conductivity", "of": {"temperature_K": 300}, "method": {"name": "the phonons' Boltzmann equation with three-phonon, four-phonon and isotope scattering, and wave-like tunnelling between branches, on forces from r²SCAN+rVV10", "program": "The DFT code, phono3py 4.13 and FourPhonon 1.3, with our own scripts for the force constants", "known_error": "Our test against measurement left out runs that failed such a check."}, "notes": ["An element's sites are numbered in the order in which the structure lists them.", "Wavevectors q are in the reciprocal axes of the conventional cell.", "The remaining notes are on the crystal's structure and ground state.", "The gap in r²SCAN+rVV10 is typically 20 to 30% too narrow, by our tests."], "caution": "Some of these results are doubtful; see the notes after them.", "values": {"conductivity_W_per_m_K": null}, "structure": {"cell": {"a": 8.031, "b": 5.059, "c": 14.655, "beta": 95.41}, "sites": [["Li", "4e", 0.007, 0.0421, 0.091], ["H", "4e", 0.0126, 0.1022, 0.3369], ["H", "4e", 0.0761, 0.7283, 0.7433], ["H", "4e", 0.2297, 0.0767, 0.5972], ["H", "4e", 0.2855, 0.1697, 0.288], ["H", "4e", 0.4071, 0.7208, 0.1974], ["C", "4e", 0.2838, 0.6663, 0.8779], ["C", "4e", 0.3206, 0.0295, 0.9959], ["C", "4e", 0.3635, 0.1069, 0.6053], ["C", "4e", 0.3644, 0.0362, 0.331], ["C", "4e", 0.3886, 0.6625, 0.4372], ["C", "4e", 0.4351, 0.1953, 0.0567], ["C", "4e", 0.4647, 0.5639, 0.161], ["O", "4e", 0.0537, 0.7365, 0.6767], ["O", "4e", 0.1226, 0.6878, 0.8645], ["O", "4e", 0.1663, 0.0596, 0.9991]], "relaxed_in": "r²SCAN+rVV10", "starting_structure": "a measured one from the Crystallography Open Database"}, "ground_state": {"method": "r²SCAN+rVV10", "program": "dft", "energy_above_hull_meV_per_atom": 166, "magnetic_order": "none"}, "notes_on_the_results": {"notes": ["The conductivity isn't settled, since much of the heat would pass by tunnelling between modes, which this method overestimates in a crystal of weakly bound layers, chains or molecules.", "The solution itself came to 1.92 W/(m K), as a mean over directions. That and the figures below may be far off, and count as no values. The force constants were fitted to the forces in 70 randomly displaced supercells, with Born charges found by perturbation theory with r²SCAN.", "By direction, the solution came to 2.63 W/(m K) along a, 1.46 along b and 1.61 along c, and its principal values are 1.46, 1.50 and 2.81. The lowest lies along b. The lowest isn't settled, since much of it is tunnelling between modes, which this method overestimates across weakly bound layers or chains. The middle principal value, 1.50, may be too high, since 58% of it is tunnelling between modes, which this method overestimates across weakly bound chains or molecules.", "The heat capacity is 1.87 MJ/(m³ K). In displacements as large as classical thermal motion's, the cubic forces are 12% of the harmonic ones. The strongest bonds set that figure, which says little of a loosely held atom. Over all the modes, most of which carry little heat, the phonons' widths are on average 7.2% of their frequencies, and would be 2.1% without four-phonon scattering. Four-phonon collisions make 35% of the scattering of those that carry the heat.", "Half of the heat is carried by phonons below 42 cm⁻¹, and nine tenths below 149, in a spectrum that reaches 3504 and whose widest gap runs from 1681 to 3147. Half is carried by free paths of over 6.6 nm, in modes that hold 1.3% of the heat capacity. Half is carried by phonons that are faster than 2.1 km/s, and half by those that live longer than 3.4 ps. These medians follow whichever modes still carry the heat, so more scattering can raise them.", "By frequency, in steps of 50 cm⁻¹ from zero, the shares of the heat are 56, 29, 5, 2, 2 and 1%, with 5% above 300. By branch, counted from the lowest at each wavevector, the first 6 carry 18, 24, 10, 15, 5 and 4%, and the other 186 together 24%.", "These are the 8 modes with the largest shares of the heat on this mesh of 63 wavevectors, each with its number of equivalent wavevectors, its frequency, speed and lifetime, and their joint share: branch 1 at q = (0, 0, 1/3), ×2, 16 cm⁻¹, 2.4 km/s, 25 ps, 6.2%; branch 2 at q = (1/3, 0, 0), ×2, 29 cm⁻¹, 3.2 km/s, 6.1 ps, 5.3%; branch 4 at q = (0, 0, 1/3), ×2, 34 cm⁻¹, 3.5 km/s, 8.7 ps, 4.5%; branch 4 at q = (0, 1/7, 0), ×2, 36 cm⁻¹, 2.5 km/s, 9.6 ps, 3.2%; branch 2 at q = (1/3, 1/7, 1/3), ×4, 42 cm⁻¹, 2.3 km/s, 5.7 ps, 3.1%; branch 2 at q = (0, 1/7, 0), ×2, 27 cm⁻¹, 2.7 km/s, 7.2 ps, 2.9%; branch 2 at q = (1/3, 0, −1/3), ×2, 35 cm⁻¹, 2.4 km/s, 5.6 ps, 2.5%; branch 2 at q = (0, 0, 1/3), ×2, 23 cm⁻¹, 2.8 km/s, 7.2 ps, 2.4%. The modes nearest Γ also stand for the longer waves that the mesh misses, so their shares, and those of the lowest frequencies, depend on the mesh. The four-phonon rates are sampled at random, so the lifetime and share of a mode that is scattered mostly that way can be far off.", "It would be 27% higher without four-phonon scattering, the same with one isotope of each element, and the same by relaxation times. Tunnelling between modes gives 65% of it, or 1.3 W/(m K), which is left out of the shares of the heat above. Our own correction for the longest sound waves, which phono3py's mesh samples poorly, gives 6% of the conductivity. In grains of 100 nm, whose walls scatter every phonon, it is 1.85 W/(m K), or 96% as much. That includes 1.3 W/(m K) of tunnelling, which was calculated again with the walls' scattering added to the modes' widths. Of the heat in those grains, tunnelling aside, half is carried below 46 cm⁻¹ and nine tenths below 186, and the lowest three branches carry 49%. Tunnelling isn't calculated again for the mean values without four-phonon scattering and with one isotope of each element, but is held at 1.3 W/(m K).", "By the fitted force constants, the lowest optical mode at Γ is 34 cm⁻¹, moving the atoms mostly along a, with 60% of its kinetic energy on C and 32% on O (12% on O3 and 12% on O2); and the lowest mode of the waves that double the cell, at q = (0, 0, 1/2), is 23 cm⁻¹, moving the atoms mostly along a, with 58% of its kinetic energy on C and 33% on O (11% on O2 and 11% on O3). Under 40 cm⁻¹ the fit can be off by tens of cm⁻¹, and can hide a weak instability. A mode can be low because its atoms are heavy, so these shares needn't show which atom is held most loosely.", "At 300 K its phonons are strongly damped. Heat then also shifts their frequencies, which is left out, and can change the value by a third or more. The widths and the four-phonon share may be too high, and the conductivity too low, since the crystal has stiff bonds, with phonons up to 3504 cm⁻¹, and where such bonds swing, as in a molecular ion, this method can overstate four-phonon scattering. Hydrogen's zero-point motion is large, and its effect on the force constants is left out. In our test, r²SCAN gave LiH 1.5 times its measured conductivity, and NaH 3 times a pressed pellet's.", "In its harmonic spectrum, by frozen waves, a mode at Γ or on the zone's boundary is too soft, beside the calculation's noise, to be sure of its frequency or that it's real."]}, "run_times": {"this_property": ["Drawing of randomly displaced supercells: 15 s on 4 vCPUs (AMD EPYC).", "r²SCAN+rVV10 single point, 74 runs: from 12 s (256 atoms, 2 k-points) to 60 s (320 atoms, 2×2×2 k-mesh) on 16 vCPUs, summing to 28 min.", "r²SCAN DFPT permittivity and Born charges with their ground state (64 atoms, 48 k-points, further k-points of its own for the field's response): 31 s on 16 vCPUs (AMD EPYC).", "phono3py and FourPhonon, phonon Boltzmann transport with three-phonon scattering and randomly sampled four-phonon processes, after a fit of force constants to given forces (64 atoms, 63 three-phonon q-points): 37 min on 32 vCPUs (AMD EPYC).", "Together these used 28 vCPU-hours."]}}